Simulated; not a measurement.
{"formula": "NbVMn4", "space_group": "F-43m", "property": "electric field gradients and quadrupole couplings", "method": {"name": "r²SCAN", "program": "dft", "known_error": "In our tests on 74 crystals, none a known magnet or with a U, 83 quadrupole couplings lay typically 10% from the measured ones, but small ones can be far off, and in four salts with nearly degenerate d orbitals Fe's Mössbauer splittings were mostly 1.6 to 3 times too large."}, "notes": ["The gradients are for atoms at rest. Vzz is the tensor's principal value of largest size. A coupling is the size of eQVzz/h, for the isotope's tabulated quadrupole moment Q (Stone, IAEA, INDC(NDS)-0833, 2021).", "The gradients are those of the magnetic state, whose order, uneven filling of the orbitals or slight distortion can give a site a gradient or an asymmetry that the structure's symmetry forbids. Where it makes a site's atoms differ, the largest is given. An NQR line leaves out the hyperfine field of that order, which would split it.", "The remaining notes are on the crystal's structure and ground state.", "r²SCAN can give a metal moments that are too large, or that the real one lacks, and can choose the wrong order."], "caution": "Some of these results are doubtful; see the notes after them.", "values": {"sites": {"Nb": {"Vzz_1e21_V_per_m2": -0.74, "asymmetry": 0.0, "isotope": "93Nb", "quadrupole_coupling_size_MHz": 5.69, "highest_NQR_line_MHz": 0.949}, "V": {"Vzz_1e21_V_per_m2": 0.71, "asymmetry": 0.0, "isotope": "51V", "quadrupole_coupling_size_MHz": 0.897, "highest_NQR_line_MHz": 0.192}, "Mn": {"Vzz_1e21_V_per_m2": -1.95, "asymmetry": 0.36, "Vzz_axis": "towards a neighbouring Mn", "isotope": "55Mn", "quadrupole_coupling_size_MHz": 15.5, "highest_NQR_line_MHz": 4.55}}}, "structure": {"cell": {"a": 6.918}, "sites": [["Nb", "4a", 0, 0, 0], ["V", "4c", 0.25, 0.25, 0.25], ["Mn", "16e", 0.6239, 0.6239, 0.6239]], "relaxed_in": "r²SCAN", "starting_structure": "a calculated one from the Alexandria database"}, "ground_state": {"method": "r²SCAN", "program": "dft", "energy_above_hull_meV_per_atom": 148, "magnetic_order": "antiferromagnetic"}, "notes_on_the_results": {"notes": ["By Löwdin's projections, Mn's d orbitals hold 5.81 electrons, and dxy + dx²−y² − (dxz + dyz)/2 − dz² is −0.09, with z along the axis of Vzz. These counts move charge from anions to cations, so they compare only between sites with like neighbours, and to about 0.03 electron. A positive imbalance makes Vzz more positive, but uneven p orbitals, which aren't counted, often outweigh it.", "At Nb and V, a coarser mesh of k-points may change the gradient by up to a quarter, or by 0.04 × 10²¹ V/m² where it is small.", "The remaining notes are on the crystal's structure and ground state.", "In its magnetic order, a distortion shifts atoms by up to 0.04 Å, which is averaged out in the structure that is given."]}, "run_times": {"this_property": ["r²SCAN single point with electric field gradients, 2 runs (12 atoms, spin-polarised): 30 s (1,134 k-points) and 30 s (490 k-points) on 16 vCPUs.", "r²SCAN single point (12 atoms, 500 k-points, spin-polarised): 38 s on 16 vCPUs (Intel Xeon).", "Together these used 26 vCPU-minutes."]}}